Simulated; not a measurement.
{"formula": "GaCrIrO6", "space_group": "P4_2nm", "property": "electric field gradients and quadrupole couplings", "method": {"name": "r²SCAN+U (U = 1 eV on Cr)", "program": "dft", "known_error": "These runs use the DFT code's usual PAW data, as the ground state did."}, "notes": ["The gradients are for atoms at rest. Vzz is the tensor's principal value of largest size. A coupling is the size of eQVzz/h, for the isotope's tabulated quadrupole moment Q (Stone, IAEA, INDC(NDS)-0833, 2021). A site's number counts its element's sites in the structure's order.", "Spin–orbit coupling is left out, which can move the gradients at and beside Ir. In our tests it moved some heavy elements' by next to nothing, and Bi's in Bi₂Se₃ by over half.", "The gradients are those of the magnetic state, whose order, uneven filling of the orbitals or slight distortion can give a site a gradient or an asymmetry that the structure's symmetry forbids. Where it makes a site's atoms differ, the largest is given. An NQR line leaves out the hyperfine field of that order, which would split it.", "The gradient at Ir depends on how its open d shell is filled, which spin–orbit coupling, left out here, can change. In our tests on four salts of Fe with nearly degenerate d orbitals, the splittings were mostly 1.6 to 3 times too large.", "The remaining notes are on the crystal's structure and ground state.", "The magnetic orders were compared without spin–orbit coupling, which is strong on Ir, and can change which is lowest.", "r²SCAN+U can choose the wrong magnetic order, or give one to a crystal that really has none."], "caution": "The crystal's structure or ground state is in some doubt; see the notes after the results.", "values": {"sites": {"Ga": {"Vzz_1e21_V_per_m2": 3.44, "asymmetry": 0.26, "isotope": "69Ga", "quadrupole_coupling_size_MHz": 14.2, "highest_NQR_line_MHz": 7.18}, "Cr": {"Vzz_1e21_V_per_m2": -2.87, "asymmetry": 0.79, "isotope": "53Cr", "quadrupole_coupling_size_MHz": 10.4, "highest_NQR_line_MHz": 5.72}, "Ir": {"Vzz_1e21_V_per_m2": -33.7, "asymmetry": 0.76, "Vzz_axis": "along c", "isotope": "191Ir", "quadrupole_coupling_size_MHz": 665, "highest_NQR_line_MHz": 363}, "O1": {"Vzz_1e21_V_per_m2": 5.96, "asymmetry": 0.62, "isotope": "17O", "quadrupole_coupling_size_MHz": 3.69, "highest_NQR_line_MHz": 1.04}, "O2": {"Vzz_1e21_V_per_m2": 5.58, "asymmetry": 0.24, "isotope": "17O", "quadrupole_coupling_size_MHz": 3.46, "highest_NQR_line_MHz": 1.03}, "O3": {"Vzz_1e21_V_per_m2": 5.75, "asymmetry": 0.03, "isotope": "17O", "quadrupole_coupling_size_MHz": 3.56, "highest_NQR_line_MHz": 1.07}}}, "structure": {"cell": {"a": 4.478, "c": 9.069}, "sites": [["Ga", "2a", 0, 0, 0], ["Cr", "2a", 0, 0, 0.3327], ["Ir", "2a", 0, 0, 0.6674], ["O", "4c", 0.1926, 0.1926, 0.4986], ["O", "4c", 0.1966, 0.1966, 0.8323], ["O", "4c", 0.199, 0.199, 0.1683]], "relaxed_in": "r²SCAN+U (U = 1 eV on Cr)", "starting_structure": "a calculated one from the Alexandria database"}, "ground_state": {"method": "r²SCAN+U", "program": "dft", "energy_above_hull_meV_per_atom": 20, "magnetic_order": "antiferromagnetic"}, "notes_on_the_results": {"notes": ["By Löwdin's projections in the DFT code, Ir's d orbitals hold 6.73 electrons, and dxy + dx²−y² − (dxz + dyz)/2 − dz² is −0.26, with z along the axis of Vzz. These counts move charge from anions to cations, so they compare only between sites with like neighbours, and to about 0.03 electron. A positive imbalance makes Vzz more positive, but uneven p orbitals, which aren't counted, often outweigh it.", "The gradient at Ir is less sure than the known error says.", "The remaining notes are on the crystal's structure and ground state.", "The electrons with a U may settle in several states, and this is the lowest that a search found in this cell.", "The crystal has moments on Ir, which has no U, and in our tests on such compounds so narrow a gap in r²SCAN+U was typically a seventh of HSE06's.", "We don't give the band gap with spin–orbit coupling, which is in doubt."]}, "run_times": {"this_property": ["r²SCAN+U single point with electric field gradients (36 atoms, 100 k-points, spin-polarised): 4.9 min on 4 vCPUs (Intel Xeon).", "r²SCAN+U single point (36 atoms, 100 k-points, spin-polarised): 43 s on 16 vCPUs (AMD EPYC).", "Together these used 31 vCPU-minutes."]}}